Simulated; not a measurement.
{"formula": "CaV2O6", "space_group": "C2/m", "property": "the electronic and static permittivities, Born charges and optical vibrations at Γ", "method": {"name": "the dielectric response, starting from the crystal as relaxed in r²SCANh", "program": "our DFT code", "run_in": "r²SCANh", "as_run": ["Our DFT code calculated the response to a field and the vibrations at Γ by perturbation theory in r²SCANh, for the relaxed crystal. The force constants come from a coarser k-mesh than usual, and are corrected by the change that r²SCAN shows between the two."], "by_quantity": ["birefringence: r²SCANh, of the electrons alone, at long wavelengths; in size", "refractive index: r²SCANh, of the electrons alone, at long wavelengths"], "in_general": "Perturbation theory gives the electronic permittivity and, except in most magnets, the Born charges. Where it can't take the ground state's functional, another stands in. Harmonic vibrations give the ions' part. Against measurements, r²SCAN's electronic permittivity was typically 5% off (HSE06's 2%), at worst 31% high or 66% low, and the top frequency 3%. Across 120 crystals, r²SCAN's static permittivity was typically 4% off below 20, and 21% above. Our DFT code gives the electrons' response and force constants. A repeat uses VASP. Our own scripts take slopes where runs give only forces or Berry phases, impose symmetry and sum rules, find the modes, and apply Gonze and Lee's formulas."}, "notes": ["Our DFT code calculated the response to a field and the vibrations at Γ by perturbation theory in r²SCANh, for the relaxed crystal. The force constants come from a coarser k-mesh than usual, and are corrected by the change that r²SCAN shows between the two."], "values": {"electronic_permittivity": 3.54, "static_permittivity": 10.7, "refractive_index": 1.881, "birefringence": 0.199, "lowest_optical_vibration_at_Γ_in_cm⁻¹": 117, "highest_vibration_at_Γ_without_the_longitudinal_shift_in_cm⁻¹": 1027, "highest_vibration_at_Γ_with_the_longitudinal_shift_in_cm⁻¹": 1079}, "structure": {"cell": {"a": 10.121, "b": 3.631, "c": 7.109, "beta": 103.41}, "sites": [["Ca", "2a", 0, 0, 0], ["V", "4i", 0.2372, 0, 0.6712], ["O", "4i", 0.0925, 0, 0.7294], ["O", "4i", 0.2454, 0, 0.3964], ["O", "4i", 0.3609, 0, 0.8724]], "relaxed_in": "r²SCANh", "starting_structure": "a calculated one from the Materials Project"}, "notes_on_the_results": {"notes": ["Electronic permittivity ε∞, with the ions held: 3.97 along b, and from 3.21 to 3.43 in the plane of a and c, with a mean of 3.54. Well below the gap and above the vibrations, the mean gives a refractive index of 1.881, and the birefringence is 0.199.", "Born charges in e, as means over directions: Ca +2.88 (principal values +2.41, +3.12 and +3.12), V +4.27 (principal values +3.34, +3.77 and +5.72), O1 −1.48 (principal values −3.01, −0.79 and −0.63), O2 −2.33 (principal values −4.63, −1.89 and −0.46), O3 −1.91 (principal values −3.49, −1.50 and −0.74).", "Static permittivity, with the ions free and the cell held: 16.1 along b, and from 7.15 to 8.69 in the plane of a and c, with a mean of 10.7. Of the 7.12 that the ions add to the mean, 1.80 comes from the vibration at 346 cm⁻¹ (kinetic energy 73% O and 21% Ca), 1.23 from that at 494 cm⁻¹ (91% O) and 1.15 from that at 205 cm⁻¹ (79% Ca and 17% O). The lowest vibration that adds 0.1 or more is at 127 cm⁻¹ (81% O and 16% Ca), and adds 0.46. The polar vibrations' mean frequency, weighted by what each adds and taken over inverse squares, is 259 cm⁻¹.", "Optical vibrations at Γ, without the longitudinal shift, run from 117 to 1027 cm⁻¹, and number 24. The lowest one's kinetic energy is 63% O and 37% V, and the highest one's 79% O and 21% V. With the field that a long polar wave brings, the highest frequency in any direction is 1079 cm⁻¹, and that vibration's kinetic energy is 72% O and 27% V."]}, "run_times": {"this_calculation": ["Our DFT code, r²SCANh DFPT Γ-point phonons with their ground state (9 atoms, 60 k-points): 19 min on 16 vCPUs (Intel Xeon).", "Our DFT code, r²SCAN DFPT Γ-point phonons with their ground state, 2 runs (9 atoms): 8 s (60 k-points) and 11 s (100 k-points) on 16 vCPUs (AMD EPYC).", "Our DFT code, r²SCANh single point (9 atoms, 24 k-points): 9 s on 16 vCPUs (Intel Xeon).", "Our DFT code, r²SCANh DFPT permittivity and Born charges with their ground state (9 atoms, 24 k-points): 1.7 min on 16 vCPUs (AMD EPYC).", "Together these used 5.7 vCPU-hours."]}}